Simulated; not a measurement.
{"formula": "RbPb2Nb3O10", "space_group": "P4/mmm", "property": "spin–orbit splittings at the band edges", "method": {"name": "r²SCAN with spin–orbit coupling", "program": "dft", "known_error": "In our tests on 11 semiconductors with no atom heavier than tellurium, r²SCAN's split-off energies were typically 5% under the measured ones (in Carrier and Wei, arXiv:cond-mat/0403409), while its gaps are usually too narrow, and its spin splittings have had only one test against measurement (Sakano et al., arXiv:1205.3005)."}, "notes": ["The bands, and so the gap, were made self-consistent with spin–orbit coupling, with no atom moved.", "The crystal has an inversion, which with time reversal keeps every level twofold, so no band's spins are split.", "The remaining notes are on the crystal's structure and ground state.", "The gap in r²SCAN is typically 20 to 30% too narrow, by our tests."], "structure": {"cell": {"a": 3.947, "c": 15.285}, "sites": [["Rb", "1a", 0, 0, 0], ["Pb", "2g", 0, 0, 0.353], ["Nb", "1d", 0.5, 0.5, 0.5], ["Nb", "2h", 0.5, 0.5, 0.2124], ["O", "2e", 0, 0.5, 0.5], ["O", "2h", 0.5, 0.5, 0.0973], ["O", "2h", 0.5, 0.5, 0.3706], ["O", "4i", 0, 0.5, 0.2375]], "relaxed_in": "r²SCAN", "starting_structure": "a calculated one, made by putting other elements into a structure from the Materials Project or the Crystallography Open Database and relaxing it with the learned potential PET-OMat"}, "values": {"r²SCAN_gap_without_the_coupling_eV": 1.82, "r²SCAN_gap_with_the_coupling_eV": 1.82, "valence_top_at": "R", "conduction_bottom_at": "Γ", "valence_spin_splitting_meV": 0, "valence_spin_splitting_coefficient_α_eV_Å": 0, "conduction_spin_splitting_meV": 0, "conduction_spin_splitting_coefficient_α_eV_Å": 0}, "measured": ["Measured: band gap 2.6 eV."], "ground_state": {"method": "r²SCAN", "program": "dft", "energy_above_hull_meV_per_atom": 12, "magnetic_order": "none"}, "notes_on_the_results": {"notes": ["Without the coupling, the conduction edge at Γ has three levels within 86 meV. With it, the second pair of levels there lies 51 meV higher than the first, and the third 51 meV higher. The closest fit to one threefold level has a split-off energy of under 1 meV. That doesn't count as a value, since the fit misses one of the levels by 24 meV.", "Without the coupling, the valence edge isn't a threefold level that lies clear of the other bands, so it gets no split-off energy."]}, "run_times": {"this_property": ["r²SCAN+SOC single point with band energies (16 atoms, 36 k-points, with a search for the band edges over many further k-points): 25 s on 16 vCPUs (Intel Xeon)."]}}